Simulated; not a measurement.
{"formula": "Mn3O4", "space_group": "I4_1/amd", "property": "the elastic constants, and the bulk, shear and Young's moduli", "method": {"name": "small strains, starting from the crystal as relaxed in r²SCAN", "program": "VASP 6.6.1", "run_in": "r²SCAN", "as_run": ["VASP strained the relaxed crystal, in r²SCAN."], "in_general": "The cell is strained slightly along each independent direction, its atoms are relaxed, and the elastic constants are read from the stresses, in the ground state's own method and magnetic order. The moduli are Hill's means for a dense polycrystal at 0 K. They say how a perfect crystal gives at first, and nothing of when it yields or breaks. Our DFT code, VASP or ABINIT gives the forces and stresses, and our own scripts fit the constants to them. Outside our DFT code they also relax the atoms, and they correct VASP's stress for its cutoff."}, "notes": ["VASP strained the relaxed crystal, in r²SCAN."], "structure": {"origin_choice": 2, "cell": {"a": 5.748, "c": 9.431}, "sites": [["Mn", "4a", 0, 0.75, 0.125], ["Mn", "8d", 0, 0, 0.5], ["O", "16h", 0, 0.0268, 0.257]], "relaxed_in": "r²SCAN", "starting_structure": "a measured one from the Crystallography Open Database"}, "values": {"bulk_modulus_in_GPa": 142, "shear_modulus_in_GPa": 48, "Young's_modulus_in_GPa": 130}, "notes_on_the_results": {"notes": ["Elastic constants in GPa (atoms relaxed under strains of about 1%, x along a and y in the plane of a and b, averaged over magnetic domains): C₁₁ = 270, C₁₂ = 90.4, C₁₃ = 106, C₃₃ = 165, C₄₄ = 50.6, C₆₆ = 25.4.", "A polycrystal, by Hill's mean: bulk modulus 142 GPa, shear modulus 48.1 GPa, Young's modulus 130 GPa, Poisson's ratio 0.35."]}, "run_times": {"this_calculation": ["The learned potential PET-OMat, finite-difference Hessian to precondition DFT's relaxation, 7 runs (14 atoms): 11 to 12 s each on 4 vCPUs (Intel Xeon), summing to 79 s.", "VASP, r²SCAN relaxation in a fixed cell for the elastic constants, 3 runs (14 atoms, 5×5×5 k-mesh, spin-polarised): from 13 min (2 steps) to 23 min (4 steps) on 16 vCPUs (Intel Xeon), summing to 56 min.", "VASP, r²SCAN relaxation in a fixed cell for the elastic constants, 4 runs (14 atoms, 5×5×5 k-mesh, spin-polarised): from 9.8 min to 19 min (both of those: 4 steps) on 32 vCPUs (AMD EPYC), summing to 56 min.", "Together these used 45 vCPU-hours."]}}